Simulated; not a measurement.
{"formula": "Nd2Cu(SO4)2(TeO3)2", "space_group": "P-1", "property": "Bader charges", "method": {"name": "r²SCAN+U (U = 3 eV on Cu), with Bader's analysis of the density", "program": "our DFT code", "known_error": "In our tests on ten compounds of lanthanides with 4f in the core, our DFT code's charge on the lanthanide was 0.03 to 0.08 e higher than VASP's, and no other element's differed by more."}, "notes": ["Sites are numbered by element in the order of the structure's list, and are given only where an element's atoms differ by 0.05 e or more.", "A Bader charge is not an oxidation state: in a salt it's usually smaller, and in an alloy it also counts how the atoms share the space.", "Our own script averages the atoms' charges, and gives any maximum of the density on a bond between two like atoms of a non-metal or metalloid to those atoms.", "The values leave out spin–orbit coupling.", "The remaining notes are on the crystal's structure and ground state.", "Nd is calculated as trivalent, with its 4f electrons held in the core, so their moment and levels are left out. Its PAW file is pslibrary's, regenerated with an added f projector that was set by agreement with VASP.", "VASP's runs for spin–orbit coupling didn't start from the ground state's filling of the orbitals, and with a U they may have ended in others.", "In our tests on ten oxides and oxychlorides of divalent Cu, the gap in r²SCAN with a U missed measured ones by 0.4 eV on average, and was from 1.0 too narrow to 0.4 too wide.", "The ground state's values with spin–orbit coupling are our DFT code's without it, plus the changes that VASP finds in r²SCAN+U, since our DFT code can't add it with our PAW files that hold 4f electrons in the core.", "r²SCAN+U can choose the wrong magnetic order, or give one to a crystal that really has none."], "values": {"mean_charges_e": {"Nd": 2.35, "Cu": 1.27, "Te": 2.42, "S": 4.08, "O": -1.36}, "charges_of_unlike_sites_e": {"O1": -1.42, "O2": -1.42, "O3": -1.44, "O4": -1.24, "O5": -1.29, "O6": -1.25, "O7": -1.44}, "mean_basin_volumes_Å3": {"Nd": 16.3, "Cu": 9.0, "Te": 18.5, "S": 3.6, "O": 15.1}}, "structure": {"cell": {"a": 5.239, "b": 8.024, "c": 8.321, "alpha": 62.16, "beta": 74.17, "gamma": 85.62}, "sites": [["Nd", "2i", 0.0698, 0.2491, 0.5192], ["Cu", "1a", 0, 0, 0], ["Te", "2i", 0.4905, 0.7335, 0.1474], ["S", "2i", 0.2516, 0.7452, 0.7563], ["O", "2i", 0.1326, 0.7489, 0.9349], ["O", "2i", 0.1455, 0.5843, 0.7483], ["O", "2i", 0.1804, 0.9166, 0.597], ["O", "2i", 0.2543, 0.9278, 0.1506], ["O", "2i", 0.2644, 0.5643, 0.3819], ["O", "2i", 0.2719, 0.1848, 0.7657], ["O", "2i", 0.4573, 0.2602, 0.277]], "relaxed_in": "r²SCAN+U (U = 3 eV on Cu)", "starting_structure": "a measured one from the Crystallography Open Database"}, "ground_state": {"method": "r²SCAN+U", "program": "our DFT code", "energy_above_hull_meV_per_atom": 0, "magnetic_order_without_4f_moments": "antiferromagnetic"}, "run_times": {"this_property": ["Our DFT code, r²SCAN+U single point with Bader charges (42 atoms, 80 k-points, spin-polarised): 2.5 min on 16 vCPUs (AMD EPYC)."]}}